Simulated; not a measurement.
{"formula": "KHgZnF6", "space_group": "P-31c", "property": "plasma frequency and Fermi velocity", "method": {"name": "r²SCAN", "program": "The DFT code and BoltzTraP2 26.3.1", "known_error": "In our tests on 28 metals, its plasma frequencies missed the measured ones by 13% in the median and were mostly too high, most of all in the magnets Fe and FeSn, at 1.7 and 2.6 times the measured."}, "notes": ["BoltzTraP2 interpolated the bands from 208 irreducible k-points. The sums over the Fermi surface are at 300 K, without spin–orbit coupling. The plasma frequency is Drude's, unscreened. All electrons are taken to have one mean free path λ, which isn't calculated. Correlations that make electrons heavier are left out.", "These are the figures of the magnetic order that is given, and can change much with that order.", "The remaining notes are on the crystal's structure and ground state.", "Without a U, r²SCAN can turn an insulating oxide or halide with moments into a metal.", "r²SCAN can give a metal moments that are too large, or that the real one lacks, and can choose the wrong order."], "caution": "Some of these results are doubtful; see the notes after them.", "values": {"plasma_frequency_eV": 0.42, "rms_fermi_velocity_1e5_m_per_s": 0.5, "resistivity_times_mean_free_path_1e-16_ohm_m2": 164, "lowest_plasma_frequency_eV": 0.08, "highest_plasma_frequency_eV": 0.51, "resistivity_times_mean_free_path_along_best_axis_1e-16_ohm_m2": 113, "resistivity_times_mean_free_path_along_worst_axis_1e-16_ohm_m2": null, "spin_polarisation_of_current_percent": -100}, "structure": {"cell": {"a": 5.665, "c": 10.934}, "sites": [["K", "2b", 0, 0, 0], ["Hg", "2c", "1/3", "2/3", 0.25], ["Zn", "2d", "2/3", "1/3", 0.25], ["F", "12i", 0.0266, 0.3887, 0.6479]], "relaxed_in": "r²SCAN", "starting_structure": "a calculated one from the Alexandria database"}, "ground_state": {"method": "r²SCAN", "program": "dft", "energy_above_hull_meV_per_atom": 75, "magnetic_order": "ferromagnetic", "kind_of_order_is_decided_in_this_method": false}, "notes_on_the_results": {"notes": ["The plasma frequency is 0.51 eV in the ab plane and 0.08 along c, with a root mean square of 0.42.", "The resistivity times λ is 113 × 10⁻¹⁶ Ω m² in the ab plane and 1700 along c, with a harmonic mean of 164. A product of over 999 isn't given as a value, since it is only rough, and the k-mesh's noise can make it far too low.", "The mean plasma frequency is 0.00 eV for the majority spin and 0.42 eV for the minority spin, which add in squares. In these sums the two spins have 0.00 and 0.46 states per eV and atom. With one relaxation time, the current's spin polarisation is 100%, in favour of the minority spin.", "A plasma frequency under 0.2 eV may be mostly the k-mesh's noise.", "The remaining notes are on the crystal's structure and ground state.", "The magnetic order is undecided, since the lowest states are too close to rank with confidence.", "The Hg ions lie on a symmetry axis and, by a rough count from the net moment, may have their d level partly filled. Uniform strains that split it led to no clearly lower state, but no run started from a Jahn–Teller distortion that alternates from ion to ion. So r²SCAN could have missed a gap that needs such a distortion, or an order of the orbitals or charges."]}, "run_times": {"this_property": ["r²SCAN single point with band energies, 5 runs (18 atoms, 405 k-points, spin-polarised): from 31 s (bands at 40 k-points) to 2.9 min (bands at 320 k-points) on 16 vCPUs (Intel Xeon), summing to 7.2 min.", "BoltzTraP2, band interpolation and Boltzmann transport, 3 runs (18 atoms, 8 bands): from 3 s (40 irreducible k-points) to 3 s (208 irreducible k-points) on 4 vCPUs (AMD EPYC), summing to 9 s.", "Together these used 1.9 vCPU-hours."]}}